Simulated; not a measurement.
{"formula": "Pd8Al2Ge", "space_group": "Immm", "property": "orbital make-up of the electronic states", "method": {"name": "r²SCAN, with Löwdin's projections of the states", "program": "our DFT code", "known_error": "In our tests on 61 crystals, our DFT code and VASP agreed within 0.05 eV on a centre and 1 point on a share nine times in ten, but another choice of orbitals often changes a share by 10 to 60% of itself, and typically moves a centre by 0.1 eV, or by 0.3 for an early metal's d and 0.7 for a metal's p."}, "notes": ["Our DFT code projects the states on free atoms' orbitals, made orthogonal by Löwdin's method, and our own script averages over energy, so counts and shares are approximate.", "A shell's centre is the mean energy of the middle 80% of its filled states, over all its element's atoms, and its marks are the means around their 10% and 90% points. Its count includes its share of the bonds, so a formally empty shell has one too.", "Energies are from the Fermi level, and states are counted down to −12 eV, or −17 for Al 3p, Ge 4s and Ge 4p. A shell may have gaps between its marks, so its centre is a mean and needn't be a level. Weight in a distant band can pull a mark far out, and the centre too.", "Densities of states are of both spins, and are converged to about 5%, except beside narrow peaks and in dips. Those at the Fermi level are averaged over about 0.1 eV, so beside a steep edge they take in its tail.", "The rest of the states lies in shells that aren't named, such as most elements' outer s, or in no orbital, as between the atoms. Most metals' empty p shells aren't projected on, so their neighbours' counts and shares take in part of that weight."], "structure": {"cell": {"a": 4.121, "b": 7.055, "c": 11.267}, "sites": [["Pd", "4g", 0, 0.3152, 0], ["Pd", "4i", 0, 0, 0.1381], ["Pd", "8l", 0, 0.222, 0.3411], ["Al", "4j", 0.5, 0, 0.3055], ["Ge", "2b", 0, 0.5, 0.5]], "relaxed_in": "r²SCAN", "starting_structure": "a calculated one from the Alexandria database"}, "values": {"filled_shells": {"Pd 4d": {"electrons_per_atom": 9.3, "centre_eV": -2.94, "lower_mark_eV": -5.0, "upper_mark_eV": -1.1}, "Al 3p": {"electrons_per_atom": 2.0, "centre_eV": -3.65, "lower_mark_eV": -5.9, "upper_mark_eV": -0.7}, "Ge 4s": {"electrons_per_atom": 1.4, "centre_eV": -9.21, "lower_mark_eV": -10.5, "upper_mark_eV": -2.0}, "Ge 4p": {"electrons_per_atom": 2.6, "centre_eV": -4.42, "lower_mark_eV": -6.2, "upper_mark_eV": -1.1}}, "states_at_the_fermi_level_per_eV_per_atom": 0.36, "mean_states_per_eV_per_atom_in_ranges_from_the_fermi_level": {"−1.5 to 0 eV": 0.95, "−0.3 to 0 eV": 0.4, "0 to 0.3 eV": 0.32, "0 to 1.5 eV": 0.3}, "shares_at_the_fermi_level_percent": {"Pd 4d": 54, "Al 3p": 14, "Ge 4p": 11, "Ge 4s": 2, "the rest": 19}, "states_at_the_fermi_level_per_eV_per_atom_of_its_element": {"Pd 4d": 0.27, "Al 3p": 0.28, "Ge 4s": 0.092, "Ge 4p": 0.43}}, "ground_state": {"method": "r²SCAN", "program": "our DFT code", "energy_above_hull_meV_per_atom": 62, "magnetic_order": "none"}, "notes_on_the_results": {"notes": ["Within 1.5 eV of the Fermi level the density of states, per eV and atom and averaged over about 0.1 eV, is highest (1.63) at −1.15 eV. Within 1.5 eV of the Fermi level it is lowest (0.27) at +1.45 eV.", "The remaining notes are on the crystal's structure and ground state.", "Another structure of this formula, one from Alexandria in space group C2/m, lies 28 meV per atom below the crystal."]}, "run_times": {"this_property": ["Our DFT code, r²SCAN single point with density of states (11 atoms, 10×10×10 k-mesh, 18×18×18 k-mesh for the density of states): 2.8 min on 16 vCPUs (Intel Xeon)."]}}